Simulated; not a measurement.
{"material": "amorphous Si₆₂Al₁₉Ba₁₀Y₉ oxynitride with 47% N", "family": "silicate glasses and oxynitrides", "design": {"base": "Si", "second": "Ba", "second_percent": 10, "third": "Al", "third_percent": 19, "fourth": "Y", "fourth_percent": 9, "nitrogen": 47}, "nominal_atomic_percent": {"Al": 7.83, "Ba": 4.12, "N": 27.62, "O": 31.15, "Si": 25.57, "Y": 3.71}, "method": "One cell of this glass, which learned potentials quenched from the melt and DFT then relaxed. One cell's values scatter about the glass's. Springs kept the hot anions from pairing. So fast a quench leaves more disorder than a real glass has, and the composition may really crystallise or unmix. VASP then calculated the cells in r²SCAN+rVV10 at one k-point, without spin. A cell counts as relaxed if no force is over 0.15 eV/Å. A learned potential proposes how the ions follow a strain or a field, and directions in which it slides are pinned. That can leave one cell's modulus a fifth too high. The moduli are Voigt's averages, an upper bound. Neighbours are counted within 1.32 times the cation's usual distance to its three nearest anions, and their means are over the cations. The mean bond length averages each kind of bond's median. The formation energy is from the elements' crystals and molecules, whose runs had their own cutoff and k-meshes, with no correction. The electrons' responses are plain r²SCAN's. The spectrum is of independent electrons on a finer mesh, with the empty bands raised by HSE06's shift. Tauc's line is fitted where α is 30,000 to 200,000 per cm, and no gap is given where it ends well below the cells' lowest transitions. The index is at 633 nm, from ε∞ in a finite field, with that spectrum's dispersion.", "check_against_measurements": {"summary": "Against measurements on dense films and bulk glasses of oxides and oxynitrides, this method's mean error, and its root-mean-square error in a change, were: density 1% low and 5% (45 cases); Young's modulus 18% low and 21% (29 cases); index 1% high and 3% (34 cases); dielectric constant κ 3% low and 37% (76 cases); Tauc gap 13% low and 23% (31 cases, and 1 with no value). Over amorphous materials of all sorts, they were 1% high and 2% for 50 bond lengths, and 1% high and 13% for 53 coordination numbers. No formation energy or thermal conductivity was compared.", "properties": {"density": {"bar": "met", "least_change_taken_as_resolved": "12%"}, "Young's modulus": {"bar": "missed, with an error in a change of 21% (23% among films), against a bar of 11% and 64% for predicting no change", "least_change_taken_as_resolved": "26%"}, "refractive index": {"bar": "missed, with an error in a change of 4.1% among films, against a bar of 3.5% and 19% for predicting no change", "least_change_taken_as_resolved": "7%"}, "dielectric constant κ": {"bar": "missed, with an error in a change of 37% (45% among films), against a bar of 15% and 90% for predicting no change", "least_change_taken_as_resolved": "57%"}, "Tauc gap": {"bar": "missed, with an error in a change of 23%, against a bar of 9% and 39% for predicting no change", "least_change_taken_as_resolved": "26%"}, "mean bond length": {"bar": "missed, with an error in a change of 2.7% among films, against a bar of 2% and 22% for predicting no change", "least_change_taken_as_resolved": "4%"}, "mean coordination number": {"bar": "missed, with an error in a change of 13% (15% among films), against a bar of 10% and 69% for predicting no change", "least_change_taken_as_resolved": "17%"}}}, "atoms_in_the_cell": {"Al": 7, "Ba": 4, "N": 27, "O": 30, "Si": 25, "Y": 4}, "density_g_per_cm3": 3.443, "youngs_modulus_gpa": 118.143, "mean_coordination": 4.625, "mean_bond_length_angstrom": 2.01, "formation_energy_ev_per_atom": -2.199, "static_dielectric_constant": 9.128, "refractive_index": 1.832, "tauc_gap_ev": 4.985, "bulk_modulus_gpa": 89.409, "shear_modulus_gpa": 46.158, "electronic_dielectric_constant": 3.274, "hse06_gap_between_levels_at_gamma_ev": 4.423, "failures": [], "structure_from_the_learned_potential": {"cubic_cell_side_angstrom": 10.875, "positions_angstrom": {"Al": [[7.758, 1.499, 4.259], [10.623, 8.694, 4.641], [5.94, 7.998, 5.086], [6.251, 8.443, 1.535], [5.226, 6.516, 8.066], [10.125, 4.263, 10.813], [5.401, 2.389, 5.321]], "Ba": [[0.997, 6.926, 8.042], [3.372, 5.649, 0.004], [6.277, 3.75, 10.299], [2.163, 1.464, 1.097]], "N": [[10.361, 10.164, 3.652], [5.513, 7.548, 3.206], [2.51, 8.362, 10.406], [10.086, 7.288, 2.477], [7.361, 2.944, 5.505], [8.227, 1.524, 8.121], [9.711, 3.264, 7.076], [3.766, 9.403, 1.995], [6.407, 5.115, 4.227], [10.604, 8.058, 10.642], [4.63, 9.348, 4.852], [10.632, 3.641, 1.642], [9.26, 4.564, 3.921], [0.939, 5.41, 3.692], [0.701, 10.055, 8.617], [0.559, 10.54, 0.275], [3.738, 5.549, 8.339], [4.669, 3.879, 6.304], [9.989, 7.031, 5.145], [8.996, 0.878, 5.446], [2.353, 3.02, 4.704], [0.122, 1.954, 9.256], [0.995, 0.72, 5.839], [1.896, 3.52, 7.476], [2.636, 3.917, 2.048], [3.945, 5.313, 3.949], [4.743, 10.181, 10.209]], "O": [[9.214, 10.844, 10.025], [5.283, 10.596, 7.374], [2.638, 7.64, 3.941], [2.676, 2.97, 10.034], [10.697, 2.172, 3.906], [2.614, 0.583, 3.591], [0.99, 5.856, 1.034], [6.614, 6.057, 9.04], [5.601, 5.21, 1.503], [6.837, 1.035, 10.326], [2.281, 5.666, 5.957], [3.893, 1.064, 5.741], [7.54, 8.108, 5.685], [5.075, 7.791, 0.387], [0.518, 4.497, 9.602], [5.047, 8.219, 8.274], [4.863, 1.456, 1.091], [5.247, 6.631, 6.123], [0.566, 8.962, 6.158], [8.857, 3.449, 9.908], [6.2, 0.869, 4.59], [4.75, 2.727, 3.63], [8.368, 2.182, 2.753], [2.825, 9.89, 6.941], [7.847, 8.304, 0.857], [8.055, 5.539, 6.206], [9.355, 5.829, 0.19], [6.337, 10.284, 1.611], [7.133, 9.757, 8.919], [9.17, 7.374, 7.749]], "Si": [[3.876, 8.927, 0.304], [5.461, 9.663, 8.718], [3.953, 8.519, 3.407], [8.665, 7.062, 6.254], [7.838, 4.528, 4.957], [10.505, 6.81, 0.897], [10.168, 6.126, 3.728], [9.52, 2.652, 8.636], [5.477, 5.79, 2.951], [7.847, 0.335, 9.232], [1.434, 3.2, 9.069], [2.376, 1.382, 4.965], [1.049, 9.133, 10.3], [9.684, 3.119, 2.953], [5.102, 5.182, 5.347], [1.133, 4.6, 2.129], [10.486, 0.642, 4.679], [3.375, 3.612, 3.512], [2.398, 6.085, 4.38], [1.216, 10.215, 6.956], [8.572, 2.118, 6.529], [5.685, 0.303, 0.359], [10.84, 0.316, 9.685], [4.183, 10.345, 6.202], [3.251, 4.466, 7.191]], "Y": [[0.548, 3.789, 5.692], [4.736, 0.445, 3.072], [9.67, 9.525, 1.495], [8.187, 7.386, 9.716]]}}, "structure_relaxed_by_dft": {"cubic_cell_side_angstrom": 10.857, "positions_angstrom": {"Al": [[7.743, 1.474, 4.262], [10.576, 8.653, 4.555], [5.934, 7.992, 5.076], [6.255, 8.418, 1.544], [5.216, 6.51, 8.043], [10.103, 4.278, 10.815], [5.385, 2.375, 5.327]], "Ba": [[0.981, 6.919, 7.998], [3.371, 5.664, 10.856], [6.227, 3.719, 10.263], [2.184, 1.447, 1.081]], "N": [[10.309, 10.168, 3.614], [5.502, 7.539, 3.194], [2.52, 8.343, 10.365], [10.115, 7.303, 2.522], [7.347, 2.935, 5.498], [8.21, 1.532, 8.117], [9.696, 3.269, 7.07], [3.733, 9.393, 1.982], [6.401, 5.108, 4.216], [10.6, 8.041, 10.629], [4.617, 9.335, 4.837], [10.614, 3.626, 1.645], [9.242, 4.547, 3.92], [0.941, 5.381, 3.69], [0.699, 10.032, 8.576], [0.574, 10.526, 0.255], [3.721, 5.558, 8.327], [4.665, 3.873, 6.297], [9.979, 6.993, 5.164], [8.984, 0.871, 5.459], [2.357, 3.022, 4.687], [0.125, 1.954, 9.241], [0.991, 0.724, 5.814], [1.886, 3.527, 7.469], [2.649, 3.913, 2.028], [3.942, 5.304, 3.939], [4.742, 10.176, 10.196]], "O": [[9.209, 10.823, 10.007], [5.258, 10.592, 7.366], [2.635, 7.616, 3.921], [2.689, 2.967, 10.012], [10.678, 2.173, 3.914], [2.611, 0.576, 3.575], [0.987, 5.847, 1.044], [6.599, 6.029, 9.014], [5.601, 5.203, 1.493], [6.85, 1.028, 10.329], [2.278, 5.654, 5.951], [3.878, 1.067, 5.734], [7.535, 8.097, 5.68], [5.081, 7.786, 0.385], [0.516, 4.496, 9.602], [5.048, 8.209, 8.253], [4.874, 1.466, 1.096], [5.236, 6.627, 6.112], [0.539, 8.959, 6.081], [8.841, 3.461, 9.907], [6.185, 0.85, 4.611], [4.753, 2.72, 3.631], [8.352, 2.164, 2.753], [2.805, 9.849, 6.904], [7.854, 8.288, 0.876], [8.031, 5.525, 6.213], [9.331, 5.839, 0.244], [6.335, 10.261, 1.621], [7.123, 9.746, 8.898], [9.146, 7.359, 7.764]], "Si": [[3.871, 8.917, 0.303], [5.448, 9.656, 8.706], [3.939, 8.513, 3.394], [8.653, 7.045, 6.261], [7.822, 4.516, 4.957], [10.499, 6.824, 0.924], [10.154, 6.101, 3.742], [9.503, 2.664, 8.635], [5.474, 5.782, 2.944], [7.843, 0.334, 9.218], [1.432, 3.199, 9.059], [2.365, 1.384, 4.943], [1.056, 9.111, 10.277], [9.668, 3.105, 2.955], [5.099, 5.173, 5.339], [1.14, 4.579, 2.124], [10.458, 0.636, 4.671], [3.379, 3.602, 3.496], [2.397, 6.067, 4.372], [1.196, 10.189, 6.909], [8.559, 2.122, 6.525], [5.689, 0.301, 0.369], [10.833, 0.31, 9.651], [4.167, 10.325, 6.186], [3.251, 4.456, 7.194]], "Y": [[0.554, 3.807, 5.684], [4.741, 0.445, 3.078], [9.647, 9.56, 1.474], [8.153, 7.348, 9.722]]}}, "run_times": ["melt and quench on the learned potential PET-MAD-S 1.6 (with VASP's single points, to correct its pressure), 6 runs (97 to 102 atoms): 5,155 to 8,847 s each on 4 vCPUs (AMD EPYC).", "r²SCAN+rVV10 relaxation in VASP, 6 runs (97 to 102 atoms): 257 to 3,321 s each on 16 vCPUs (AMD EPYC, Intel Xeon).", "r²SCAN response to a field in VASP, 4 runs (97 to 102 atoms): 1,005 to 1,942 s each on 16 vCPUs (AMD EPYC).", "r²SCAN+rVV10 force constants in VASP, 4 runs (97 to 102 atoms): 368 to 614 s each on 16 vCPUs (AMD EPYC).", "r²SCAN+rVV10 elastic constants in VASP, 6 runs (97 to 102 atoms): 789 to 1,074 s each on 16 vCPUs (AMD EPYC).", "HSE06 levels in VASP, 4 runs (97 to 102 atoms): 121 to 178 s each on 16 vCPUs (AMD EPYC, Intel Xeon).", "r²SCAN optical spectrum in VASP, 4 runs (97 to 102 atoms): 350 to 1,069 s each on 16 vCPUs (AMD EPYC, Intel Xeon)."]}